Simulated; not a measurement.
{"title": "On fluorinated α-Al₂O₃(0001), with 15.3 F per nm², one Al atom takes 3 acac in exchange for the surface's halide", "sort": "ligand exchange", "process": "A model of a step in thermal atomic layer etching. Materials and reagents are varied systematically, so this pair needn't be a known or workable etch.", "surface": "fluorinated α-Al₂O₃(0001), with 15.3 F per nm². The reacting atom is one of the top Al atoms, chosen for its bonds to F. It starts with 3 O and 3 F as neighbours, of which no F is terminal.", "notation": "Each energy is that of its equation's right side less the left, so it's negative where energy is released. What isn't in square brackets is a gas. acac is acetylacetonate.", "series": [{"series": "On fluorides and fluorinated surfaces, a metal atom takes 3 acac in exchange for the surface's halide", "what_changes": "the surface", "here": "fluorinated α-Al₂O₃(0001), with 15.3 F per nm²"}, {"series": "On surfaces of Al₂O₃ that end in a halide, a metal atom takes 3 acac in exchange for the surface's halide", "what_changes": "the face or the site", "here": "fluorinated α-Al₂O₃(0001), with 15.3 F per nm²"}, {"series": "On fluorinated α-Al₂O₃(0001), with 15.3 F per nm², one Al atom takes 3 of an anionic ligand in exchange for the surface's halide", "what_changes": "the ligand", "here": "acac"}, {"series": "On fluorinated α-Al₂O₃(0001), with 15.3 F per nm², one Al atom takes one acac after another", "what_changes": "their number", "here": 3}, {"series": "On fluorides and fluorinated surfaces, a metal atom takes as many acac as its valence", "what_changes": "the surface", "here": "fluorinated α-Al₂O₃(0001), with 15.3 F per nm²"}], "method": {"slab": "The slab was cut from the bulk crystal, with 4 Al–O₃–Al layers, of which the lowest is held. Each outer Al and its three O were replaced by three F. Its back has the same ending, which is held too. For this record DFT relaxed all but the 28 held atoms of the slab's 126 (Al₄₂O₄₂F₄₂), in a periodic cell of 12.58 by 12.58 Å at 120° (1.37 nm²) that is 25 Å high.", "dft": "Plane-wave PAW DFT in our DFT code, with a cutoff of 570 eV (around which the plane waves fade out), the Γ point alone, Gaussian smearing of 0.02 eV and a dipole correction. Each gas is one molecule in a box, at the same cutoff. Structures were converged on r²SCAN+rVV10's own forces, to 0.03 eV/Å unless a doubt says otherwise, by our optimiser, in which a learned potential only chooses the next point. Each energy is then a single point with a search for lower electronic states, magnetic ones included. The values in HSE06-D3(BJ), rev-vdW-DF2, RPBE and ωB97M-V are such single points on r²SCAN+rVV10's structures, and not those methods' own minima or saddles. RPBE has no dispersion term, so can put a state that dispersion binds, as it does a large adsorbed molecule, far too high.", "search": "Each changed surface was searched with the potential PET-MAD-S 1.6, learned from r²SCAN without spin, with D3(BJ) added, in 432 to 480 relaxations from random starts, short hot dynamics, ligands placed anew and hops of anions. Only forms in which every ligand is whole and bonded to the reacting atom, and no other metal atom has moved by over 1.6 Å, were counted. Those counts include a deeper search, from new starts and with more moves of anions, for the surface with 2 acac on its Al atom and 2 F fewer, the surface with 3 acac on its Al atom and 3 F fewer and the surface without its Al atom and 3 F. The vacancy was also searched without the limit on moves, which gained 0.1 eV at most. More starts were then made from these states' forms and their relatives' (with other ligands, or more or fewer, on this slab or a like one), and most were first relaxed and ranked with a second learned potential. Such a start led DFT to the given form of [the surface with 3 acac on its Al atom and 3 F fewer]. This record's counts and times leave out that ranking, and the starts that weren't kept. Molecules' shapes and spins were searched with the learned potential OrbMol-v2. DFT relaxed the lowest one or few of each, and its own lowest is given. A lower form may exist."}, "known_errors": ["This sort missed our check against the temperatures at which chlorosilanes and TiCl₄ begin to etch fluoride powders, which tests only an order. Over 17 cases, the energy of an atom's whole removal from one flat face in r²SCAN+rVV10 put 28 of 38 like pairs (74%) in the measured order, where the mark was 75% and chance gives 50%. Those cases rest on seven slabs, and no other ligand or sort of surface was tested.", "A search with twice the effort and another seed led DFT to a form of one of the changed surfaces over 0.1 eV lower in 11 of 46 repeated cases (by up to 1.33 eV). Those repeats were made without any deeper search. On halides, slabs with 1.5 to 2.1 times the atoms changed 12 cases' energies by 0.076 eV on average (2.1% of their mean size), and by at most 0.22. VASP, on the same structures and where it found the same total moments, changed 26 cases' energies by 0.035 eV on average (1.3% of their mean size), and by at most 0.18. A finer k-mesh changed 24 cases' energies by 0.007 eV on average (0.2% of their mean size), and by at most 0.08.", "With two or more ligands on the atom, one search alone can miss a far lower form. ", "Molecules and crystals passed our check of the changes between like cases, against measured or tabulated enthalpies, which include the vibrations that these energies lack. r²SCAN+rVV10's mean errors, with their shares of the enthalpies' mean size, were 0.17 eV (5%) for 19 sublimations of halides, 0.10 eV (9%) for 13 gaseous dimers and adducts, 0.31 eV (33%) for 9 gas reactions that each exchange two to four F for Cl (half of it from InF₃ alone) and 0.33 eV (35%) for 4 reactions that form gaseous acetylacetonates. In the first two groups its values mostly lie above the enthalpies. On r²SCAN+rVV10's structures the four shares were 4, 8, 50 and 52% in HSE06-D3(BJ); 11, 10, 39 and 46% in rev-vdW-DF2; 43, 42, 41 and 53% in RPBE; 4, 5, 35 and 24% in ωB97M-V.", "Energies are electronic ones, extrapolated to no smearing, with no zero-point, thermal or entropy terms and no spin–orbit coupling. They hold for this slab and coverage, and the slab's size wasn't varied for this case.", "These are differences between minima. No barrier was calculated, nor any decomposition of the ligands, and each gas is the one written molecule, though some would condense or form larger ones."], "doubts": ["Its metal atoms are sixfold, under a closed layer of bridging F, so it's probably far less reactive than a rough fluorinated surface."], "values": [{"quantity": "energy to take up the last ligand from its acid", "definition": "[the surface with 2 acac on its Al atom and 2 F fewer] + Hacac → [the surface with 3 acac on its Al atom and 3 F fewer] + HF", "eV": {"r²SCAN+rVV10": 0.57, "HSE06-D3(BJ)": 0.55, "rev-vdW-DF2": 0.6, "ωB97M-V": 0.43}}, {"quantity": "energy for the atom to leave with its ligands", "definition": "[the surface with 3 acac on its Al atom and 3 F fewer] → [the surface without its Al atom and 3 F] + Al(acac)₃", "eV": {"r²SCAN+rVV10": 1.38, "HSE06-D3(BJ)": 1.51, "rev-vdW-DF2": 1.12, "ωB97M-V": 1.54}}, {"quantity": "energy for the atom to leave as its plain halide", "definition": "[the starting surface] → [the surface without its Al atom and 3 F] + AlF₃", "eV": {"r²SCAN+rVV10": 4.86, "HSE06-D3(BJ)": 4.6, "rev-vdW-DF2": 4.01, "RPBE": 2.45, "ωB97M-V": 4.67}, "agreement": "The 4 methods with dispersion agree on the sign, and span 0.85 eV, or 17% of r²SCAN+rVV10's value. RPBE, without dispersion, has the same sign as r²SCAN+rVV10."}, {"quantity": "energy of the whole removal from this site", "definition": "[the starting surface] + 3 Hacac → [the surface without its Al atom and 3 F] + Al(acac)₃ + 3 HF", "eV": {"r²SCAN+rVV10": 3.64, "HSE06-D3(BJ)": 3.43, "rev-vdW-DF2": 3.11, "RPBE": 2.24, "ωB97M-V": 3.33}, "agreement": "The 4 methods with dispersion agree on the sign, and span 0.53 eV, or 15% of r²SCAN+rVV10's value. RPBE, without dispersion, has the same sign as r²SCAN+rVV10."}, {"quantity": "energy to take up the last ligand from another reagent", "definition": "[the surface with 2 acac on its Al atom and 2 F fewer] + Sn(acac)₂ → [the surface with 3 acac on its Al atom and 3 F fewer] + SnF(acac)", "eV": {"r²SCAN+rVV10": 0.34, "HSE06-D3(BJ)": 0.32, "rev-vdW-DF2": 0.34, "RPBE": 0.9, "ωB97M-V": 0.29}, "agreement": "The 4 methods with dispersion agree on the sign, and span 0.05 eV, or 15% of r²SCAN+rVV10's value. RPBE, without dispersion, has the same sign as r²SCAN+rVV10."}, {"quantity": "energy of the whole removal from this site by that reagent", "definition": "[the starting surface] + 3 Sn(acac)₂ → [the surface without its Al atom and 3 F] + Al(acac)₃ + 3 SnF(acac)", "eV": {"r²SCAN+rVV10": 2.96, "HSE06-D3(BJ)": 2.74, "rev-vdW-DF2": 2.32, "RPBE": 0.54, "ωB97M-V": 2.89}, "agreement": "The 4 methods with dispersion agree on the sign, and span 0.64 eV, or 22% of r²SCAN+rVV10's value. RPBE, without dispersion, has the same sign as r²SCAN+rVV10."}], "notes": ["In the search for the surface with 2 acac on its Al atom and 2 F fewer, the learned potential met a form 0.56 eV below its own lowest, in which a ligand was no longer bonded to the reacting atom, and which DFT didn't calculate. That form was passed over, so the state may be metastable.", "With 2 acac, the Al atom has moved 3.1 Å from its site, and is already partly removed.", "In the search for the surface with 3 acac on its Al atom and 3 F fewer, the learned potential met a form 0.68 eV below the given one, in which a ligand was no longer bonded to the reacting atom, and which DFT didn't calculate. That form was passed over, so the state may be metastable.", "With 3 acac, the Al atom has moved 5.3 Å from its site, and is already partly removed."], "states": {"about": "All of these are r²SCAN+rVV10's, unless a key names another method. An atom's number is its place in the cell, and a bonded neighbour is any atom within about 1.3 times the sum of the covalent radii. A slab's gap and edges are those of the whole thin slab at its k-points, surface states and underside included, so they aren't the material's own. Where a molecule has no bound empty level, its LUMO is a state of its box. The dipole is the whole cell's, and is positive where its positive end is on top. Numbers differ from state to state. Positions are those of the reacting atom, its ligands and their bonded neighbours, or of the atoms around a vacancy, with the vacuum along +z.", "each": [{"state": "the starting surface", "formula": "Al₄₂O₄₂F₄₂", "bonded_neighbours_Å": {"Al104": "F113 1.76, F116 1.76, F120 1.76, O79 1.92, O74 1.92, O73 1.92"}, "bonds_that_tie_it_to_the_surface_Å": {"Al104": [1.76, 1.76, 1.76, 1.92, 1.92, 1.92]}, "bader_charges_e": {"Al104": 2.62}, "gap_eV": {"r²SCAN+rVV10": 7.71, "HSE06-D3(BJ)": 8.7}, "band_edges_from_the_vacuum_eV": {"r²SCAN+rVV10": {"highest_filled": -9.32, "lowest_empty": -1.61}, "HSE06-D3(BJ)": {"highest_filled": -10.19, "lowest_empty": -1.5}}, "dipole_e_Å": -0.04}, {"state": "the surface with 2 acac on its Al atom and 2 F fewer", "formula": "Al₄₂C₁₀H₁₄O₄₆F₄₀", "other_starts_relaxed_by_dft_lie_higher_by_eV": [0.02, 0.23, 0.23], "bonded_neighbours_Å": {"Al104": "F118 1.76, O139 1.81, O131 1.82, O125 1.84, O145 1.85"}, "bonds_that_tie_it_to_the_surface_Å": {"Al104": [1.76]}, "ligands'_bonds_to_metal_atoms_Å": ["acac: O125–Al104 1.84, O131–Al104 1.82", "acac: O139–Al104 1.81, O145–Al104 1.85"], "rise_from_its_starting_place_Å": 2.77, "bader_charges_e": {"Al104": 2.61, "O125": -1.34, "O131": -1.36, "O139": -1.35, "O145": -1.34, "sum over the ligands": -1.66}, "gap_eV": {"r²SCAN+rVV10": 3.73, "HSE06-D3(BJ)": 4.57}, "dipole_e_Å": 1.31}, {"state": "the surface with 3 acac on its Al atom and 3 F fewer", "formula": "Al₄₂C₁₅H₂₁O₄₈F₃₉", "other_starts_relaxed_by_dft_lie_higher_by_eV": [0.16, 0.26, 0.34, 0.57], "bonded_neighbours_Å": {"Al104": "O158 1.81, O130 1.81, O138 1.83, O144 1.84, O124 1.86"}, "bonds_that_tie_it_to_the_surface_Å": {"Al104": "none"}, "ligands'_bonds_to_metal_atoms_Å": ["acac: O124–Al104 1.86, O130–Al104 1.81", "acac: O138–Al104 1.83, O144–Al104 1.84", "acac: O152–Al96 1.87, O158–Al104 1.81"], "rise_from_its_starting_place_Å": 3.96, "bader_charges_e": {"Al104": 2.61, "O124": -1.32, "O130": -1.36, "O138": -1.36, "O144": -1.34, "O152": -1.33, "O158": -1.38, "sum over the ligands": -2.51}, "gap_eV": {"r²SCAN+rVV10": 3.32, "HSE06-D3(BJ)": 4.14}, "band_edges_from_the_vacuum_eV": {"r²SCAN+rVV10": {"highest_filled": -5.4, "lowest_empty": -2.08}, "HSE06-D3(BJ)": {"highest_filled": -5.87, "lowest_empty": -1.73}}, "dipole_e_Å": 1.68, "positions_Å": "Al96 -0.83 -2.42 11.23; Al104 1.41 3.16 15.44; O124 -0.38 3.49 15.04; C125 -1.30 3.76 15.87; C126 -2.62 4.13 15.29; C127 -1.11 3.70 17.27; C128 0.08 3.32 17.87; C129 0.19 3.22 19.35; O130 1.16 3.03 17.23; H131 -2.50 5.01 14.65; H132 -2.97 3.33 14.64; H133 -3.37 4.34 16.06; H134 -1.96 3.93 17.90; H135 1.00 3.88 19.70; H136 -0.74 3.49 19.86; H137 0.47 2.20 19.62; O138 3.23 2.94 15.33; C139 4.18 3.81 15.27; C140 5.57 3.25 15.32; C141 3.96 5.18 15.20; C142 2.67 5.71 15.19; C143 2.44 7.18 15.19; O144 1.61 4.98 15.21; H145 5.63 2.37 14.68; H146 6.31 3.99 15.00; H147 5.79 2.94 16.34; H148 4.80 5.85 15.12; H149 1.54 7.42 14.64; H150 2.30 7.50 16.23; H151 3.30 7.72 14.78; O152 -1.11 -1.14 12.56; C153 -0.50 -0.45 13.43; C154 -1.37 0.36 14.34; C155 0.90 -0.51 13.63; C156 1.61 0.35 14.47; C157 2.95 -0.05 15.00; O158 1.12 1.48 14.83; H159 -1.00 0.31 15.37; H160 -1.35 1.42 14.07; H161 -2.39 -0.01 14.27; H162 1.42 -1.37 13.23; H163 2.91 0.02 16.09; H164 3.22 -1.06 14.70; H165 3.71 0.66 14.67"}, {"state": "Hacac", "formula": "C₅H₈O₂", "bonded_neighbours_Å": {"H1": "O8 1.03"}, "bader_charges_e": {"H1": 0.65, "O8": -1.2}}, {"state": "HF", "formula": "HF", "bonded_neighbours_Å": {"H1": "F2 0.92"}, "bader_charges_e": {"H1": 0.72, "F2": -0.72}}, {"state": "the surface without its Al atom and 3 F", "formula": "Al₄₁O₄₂F₃₉", "bonded_neighbours_Å": {"O74": "Al96 1.75, Al70 1.79, Al62 1.88", "O79": "Al92 1.75, Al69 1.79, Al62 1.88", "O73": "Al95 1.75, Al67 1.79, Al62 1.88", "Al96": "O74 1.75, O78 1.82, O83 1.86, F112 1.85, F118 1.86", "Al92": "O79 1.75, O76 1.82, O82 1.86, F106 1.85, F116 1.86", "Al95": "O73 1.75, O81 1.82, O88 1.86, F115 1.85, F111 1.86", "F116": "Al103 1.78, Al92 1.86", "F111": "Al99 1.78, Al95 1.86"}, "gap_eV": {"r²SCAN+rVV10": 6.72, "HSE06-D3(BJ)": 7.78}, "dipole_e_Å": 0.28, "positions_Å": "O73 7.45 11.89 10.23; O74 6.58 9.39 10.23; O79 4.84 11.39 10.23; Al92 4.46 12.93 10.98; Al95 8.96 11.46 10.98; Al96 5.44 8.29 10.98; F111 8.82 12.80 12.26; F116 3.37 12.13 12.26"}, {"state": "Al(acac)₃", "formula": "AlC₁₅H₂₁O₆", "bonded_neighbours_Å": {"Al1": "O8 1.88, O2 1.88, O36 1.88, O16 1.88, O30 1.88, O22 1.88"}, "bader_charges_e": {"Al1": 2.62, "O2": -1.32, "O8": -1.32, "O16": -1.32, "O22": -1.32, "O30": -1.32, "O36": -1.32}, "homo_lumo_gap_eV": {"r²SCAN+rVV10": 3.59, "HSE06-D3(BJ)": 4.42}, "positions_Å": "Al1 10.84 9.76 11.18; O2 11.13 9.95 13.03; C3 12.07 9.47 13.73; C4 12.01 9.80 15.20; C5 13.12 8.70 13.23; C6 13.22 8.37 11.87; C7 14.37 7.53 11.39; O8 12.39 8.73 10.98; H9 12.02 10.88 15.32; H10 12.83 9.36 15.76; H11 11.06 9.44 15.60; H12 13.87 8.33 13.91; H13 13.98 6.63 10.92; H14 15.05 7.25 12.19; H15 14.91 8.08 10.62; O16 9.86 8.18 11.48; C17 8.62 8.04 11.68; C18 8.15 6.63 11.88; C19 7.70 9.10 11.73; C20 8.09 10.43 11.56; C21 7.06 11.53 11.63; O22 9.28 10.81 11.35; H23 8.40 6.05 10.99; H24 7.08 6.57 12.06; H25 8.69 6.19 12.71; H26 6.66 8.88 11.91; H27 7.09 12.09 10.70; H28 7.34 12.22 12.43; H29 6.06 11.15 11.80; O30 10.51 9.58 9.33; C31 10.87 10.33 8.38; C32 10.44 9.91 7.01; C33 11.63 11.50 8.55; C34 12.07 11.94 9.80; C35 12.88 13.19 9.92; O36 11.83 11.34 10.89; H37 9.35 9.84 6.99; H38 10.82 8.91 6.81; H39 10.77 10.59 6.24; H40 11.89 12.08 7.67; H41 12.35 13.90 10.56; H42 13.08 13.66 8.95; H43 13.83 12.96 10.41"}, {"state": "AlF₃", "formula": "AlF₃", "bonded_neighbours_Å": {"Al1": "F4 1.63, F3 1.63, F2 1.63"}, "bader_charges_e": {"Al1": 2.6, "F4": -0.87}}, {"state": "Sn(acac)₂", "formula": "SnC₁₀H₁₄O₄", "bonded_neighbours_Å": {"Sn1": "O8 2.15, O22 2.15, O2 2.26, O16 2.26"}, "bader_charges_e": {"Sn1": 1.45, "O22": -1.25}}, {"state": "SnF(acac)", "formula": "SnC₅H₇O₂F", "bonded_neighbours_Å": {"Sn1": "F2 1.96, O9 2.13, O3 2.13"}, "bader_charges_e": {"Sn1": 1.44, "F2": -0.76, "O9": -1.25}}]}, "run_times": ["r²SCAN+rVV10 relaxation in our DFT code, with the learned potential PET-MAD choosing the steps, 12 runs (122 to 165 atoms): 31 to 273 s each on 16 vCPUs (AMD EPYC, AMD EPYC 9755, Intel Xeon).", "r²SCAN+rVV10 single point in our DFT code, with a search for lower electronic states, 12 runs (122 to 165 atoms): 44 to 195 s each on 16 vCPUs (AMD EPYC, AMD EPYC 9755, Intel Xeon).", "search for low forms with the learned potential PET-MAD and D3(BJ), 9 runs (122 to 165 atoms): 1,740 to 5,289 s each on 16 vCPUs (AMD EPYC, Intel Xeon).", "search for low forms with the learned potential PET-MAD and D3(BJ) (126 atoms): 1,660 s on 32 vCPUs (Intel Xeon).", "rev-vdW-DF2 single point in our DFT code, with a search for lower electronic states, 5 runs (122 to 165 atoms): 33 to 101 s each on 16 vCPUs (AMD EPYC, AMD EPYC 9755, Intel Xeon).", "RPBE single point in our DFT code, with a search for lower electronic states, 5 runs (122 to 165 atoms): 27 to 55 s each on 16 vCPUs (AMD EPYC, AMD EPYC 9755).", "HSE06-D3(BJ) single point in our DFT code, with a search for lower electronic states, 4 runs (122 to 152 atoms): 11 to 18 s each on one H200.", "ωB97M-V single point in our DFT code, with a search for lower electronic states, 4 runs (122 to 152 atoms): 25 to 36 s each on one H200.", "HSE06-D3(BJ) single point in our DFT code, with a search for lower electronic states (165 atoms): 16 s on one H100.", "ωB97M-V single point in our DFT code, with a search for lower electronic states (165 atoms): 29 s on one H100.", "search for a molecule's low forms with the learned potential OrbMol-v2, 6 runs (2 to 43 atoms): 16 to 1,112 s each on 8 vCPUs (AMD EPYC).", "r²SCAN+rVV10 relaxation of a molecule in our DFT code, with the learned potential OrbMol-v2 choosing the steps, 6 runs (2 to 43 atoms): 12 to 823 s each on 16 vCPUs (AMD EPYC).", "r²SCAN+rVV10 single point of a molecule in our DFT code, with a search for lower electronic states, 4 runs (2 to 16 atoms): 29 to 53 s each on 8 vCPUs (AMD EPYC).", "rev-vdW-DF2 single point of a molecule in our DFT code, with a search for lower electronic states, 4 runs (2 to 16 atoms): 18 to 34 s each on 8 vCPUs (AMD EPYC).", "RPBE single point of a molecule in our DFT code, with a search for lower electronic states, 4 runs (2 to 16 atoms): 9 to 20 s each on 8 vCPUs (AMD EPYC).", "HSE06-D3(BJ) single point of a molecule in our DFT code, with a search for lower electronic states, 3 runs (15 to 29 atoms): 13 to 19 s each on one H200.", "ωB97M-V single point of a molecule in our DFT code, with a search for lower electronic states, 4 runs (15 to 43 atoms): 21 to 31 s each on one H200.", "HSE06-D3(BJ) single point of a molecule in our DFT code, with a search for lower electronic states, 2 runs (2 to 4 atoms): 19 to 20 s each on 8 vCPUs (AMD EPYC).", "ωB97M-V single point of a molecule in our DFT code, with a search for lower electronic states, 2 runs (2 to 4 atoms): 63 to 66 s each on 8 vCPUs (AMD EPYC).", "r²SCAN+rVV10 single point of a molecule in our DFT code, with a search for lower electronic states, 2 runs (29 to 43 atoms): 47 to 74 s each on 16 vCPUs (AMD EPYC).", "rev-vdW-DF2 single point of a molecule in our DFT code, with a search for lower electronic states, 2 runs (29 to 43 atoms): 32 to 47 s each on 16 vCPUs (AMD EPYC).", "RPBE single point of a molecule in our DFT code, with a search for lower electronic states, 2 runs (29 to 43 atoms): 17 to 28 s each on 16 vCPUs (AMD EPYC).", "HSE06-D3(BJ) single point of a molecule in our DFT code, with a search for lower electronic states (43 atoms): 22 s on one H100."]}